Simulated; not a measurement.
{"formula": "BaSr2O3", "space_group": "Immm", "property": "doping limits", "method": {"name": "r²SCAN supercells of the charged native defects, at one k-point, corrected for their size, and set against HSE06's band edges", "program": "VASP 6.6.1, with our DFT code for the band edges and the permittivity, and pydefect 0.10.1 for the correction", "known_error": "Where two crystals' limits differed by 0.75 eV or more, the one with the lower value had reached the higher measured carrier density in 26 of 26 p-type pairs, mostly against three oxides, and 36 of 47 n-type ones, and in wide gaps the limits can be too hopeful by 0.7 eV or more."}, "notes": ["The limits are from vacancies of Ba, Sr and O; interstitial Ba, Sr and O; the antisites O on Ba, O on Sr, Ba on O and Sr on O. Net charges are in brackets, with any spin. With its electrons paired, each is taken at its usual charges, or, if it has none, at growing charges of both signs, up to one that is too great for it, and beyond 4 only as far as its ions' full charges lead. Unpaired electrons are tried where one of those states has a level for them. A listed state needn't be the defect's stable one anywhere in the gap, and at a high charge may include carriers that the host traps beside it. The supercell has 54 atoms, and its images lie 11.2 Å apart. There, at one mean-value k-point, away from Γ, VASP relaxed 75 defect structures with PBEsol, and then, with r²SCAN, each defect's best at each charge that it held. A relaxation stops, often at its first step in the second functional, once it is predicted to gain under 4 meV more in the first or 8 meV in the second, and that gain is counted. One that runs out of steps may have up to 50 meV left. The size correction (after Kumagai and Oba) uses a static permittivity of 24 to 33 by axis.", "A limit is the Fermi level at which the first of these native defects costs nothing, and says nothing of whether a dopant dissolves or is shallow.", "The remaining notes are on the crystal's structure and ground state.", "The gap in r²SCAN is typically 20 to 30% too narrow, by our tests."], "caution": "Some of these results are doubtful; see the notes after them.", "structure": {"cell": {"a": 3.726, "b": 5.301, "c": 11.267}, "sites": [["Ba", "2a", 0, 0, 0], ["Sr", "4i", 0, 0, 0.3316], ["O", "2d", 0.5, 0, 0.5], ["O", "4j", 0.5, 0, 0.1783]], "relaxed_in": "r²SCAN", "starting_structure": "a calculated one from the Alexandria database"}, "values": {"host_band_gap_eV": 3.92, "p_type_limit_above_valence_band_eV": 0.06, "n_type_limit_below_conduction_band_eV": -0.37, "growth_for_these_limits": "the best for each doping", "are_only_lower_bounds": true}, "ground_state": {"method": "r²SCAN", "program": "our DFT code", "energy_above_hull_meV_per_atom": 25, "magnetic_order": "none"}, "notes_on_the_results": {"notes": ["Aligned by the mean electrostatic potential, HSE06's valence-band top lies 0.75 eV below r²SCAN's, and its conduction-band bottom 0.34 eV above r²SCAN's, whose gap is 2.84 eV with the supercell's settings. The chemical potentials are bounded by the crystal's competing phases, calculated in our DFT code with r²SCAN at 0 K, and by O₂ at 1000 K and 1 bar, with free energies from CODATA and the NIST-JANAF tables. Any lower form of its own formula is ignored. These energies put the crystal 25 meV per atom above its competing phases of other formulas, which is within the functional's error, so it is taken as level with them, which narrows the chemical potentials' range or fixes them.", "p-type limit: 0.06 eV, counted from the valence-band top into the gap. With the Fermi level there, the O vacancy (2+) costs nothing. This is with chemical potentials, counted from the elements at 0 K, of −4.42 eV for Ba, −4.85 eV for Sr and −1.10 eV for O, in equilibrium with O₂ gas at 1000 K and 1 bar, solid BaO from the Materials Project and solid SrO from the Materials Project.", "In that growth, with the Fermi level at the valence-band top, the formation energies, in the order in which the donors would pin it, are −0.12 eV for the O vacancy (2+), 3.99 eV for Sr on O (4+), 4.04 eV for Ba on O (4+), 3.55 eV for interstitial Sr (2+), 1.99 eV for the O vacancy (+, spin 1/2), 6.01 eV for Sr on O (3+, spin 1/2), 6.92 eV for Ba on O (3+, spin 1/2), 4.92 eV for interstitial Ba (2+), 8.91 eV for Sr on O (2+), 10.16 eV for Ba on O (2+, spin 1) and 13.28 eV for Ba on O (+, spin 3/2). Around the O vacancy (2+), its 2 nearest Ba (at first 2.65 Å away) move about 0.05 Å outwards, and its 4 nearest Sr (at first 2.66 Å away) move about 0.2 Å outwards.", "n-type limit: −0.37 eV, counted from the conduction-band bottom into the gap, and so inside the band. Only with the Fermi level there would the Ba vacancy (2−) cost nothing. In a gap this wide, the error in that edge leaves it open whether n-type doping is hindered. This is with chemical potentials, counted from the elements at 0 K, of −0.06 eV for Ba, −0.49 eV for Sr and −5.46 eV for O, in equilibrium with solid BaO from the Materials Project, solid SrO from the Materials Project and solid Ba₂O from our own calculations. The limit depends on how stable solid Ba₂O really is, for which only a predicted structure was used.", "In that growth, with the Fermi level at the conduction-band bottom, the formation energies, in the order in which the acceptors would pin it, are 0.74 eV for the Ba vacancy (2−), 0.77 eV for the Sr vacancy (2−), 3.45 eV for O on Ba (4−), 3.71 eV for O on Sr (4−), 2.25 eV for interstitial O (2−), 4.81 eV for O on Sr (3−, spin 1/2), 4.96 eV for O on Ba (3−, spin 1/2), 5.98 eV for O on Sr (2−), 6.13 eV for O on Ba (2−), 6.78 eV for Ba on O (2−), 3.91 eV for interstitial O (−, spin 1/2), 8.05 eV for Sr on O (2−), 4.48 eV for the Ba vacancy (−, spin 1/2), 7.18 eV for Ba on O (−, spin 1/2), 8.36 eV for Sr on O (−, spin 1/2), 9.77 eV for O on Sr (−, spin 1/2) and 9.89 eV for O on Ba (−, spin 1/2). Around the Ba vacancy (2−), its 6 nearest O (at first 2.65 to 2.74 Å away) move about 0.15 Å outwards.", "HSE06 often falls short in a gap this wide. DD-RSH-CAM, a hybrid whose exact exchange follows the crystal's screening in r²SCAN, puts the band edges 5.4 eV apart, by our DFT code and without spin–orbit coupling. In oxides that is often 0.5 eV or more too wide. With its edges in place of HSE06's, the same defects would give a p-type limit of 1.06 eV and an n-type limit of 0.10 eV. In our tests on four oxides and nitrides, published n-type limits lay within about 0.2 eV of DD-RSH-CAM's, and three p-type ones between the two hybrids'.", "O on Ba (2+), O on Ba (+), O on Sr (2+), O on Sr (+) and the Sr vacancy (−) are left out, since each doesn't hold that charge here, and takes electrons from the valence band or from distant atoms. Ba on O (4−), Ba on O (3−), Sr on O (4−) and Sr on O (3−) are left out, since each doesn't hold that charge here, and gives electrons to the conduction band or to distant atoms. Whether a defect holds a charge was tested only in PBEsol or r²SCAN, so a state that is left out might be held with the Fermi level between r²SCAN's band edge and HSE06's. Both limits lie beyond r²SCAN's own band edges, so such a state could pin the Fermi level sooner. A hole or an electron in a wide orbital that is made of a band's own states is taken to move with that band's edge from r²SCAN to HSE06. The formation energies above include that change, which is 0.75 eV for the Ba vacancy (−, spin 1/2), 0.75 eV for O on Ba (−, spin 1/2) and 0.75 eV for O on Sr (−, spin 1/2).", "A self-trapped hole in the perfect crystal, which isn't counted here, costs nothing with the Fermi level 0.24 eV above the valence-band top, so by this method it pins the Fermi level there first.", "Another form of this crystal is 4 meV per atom lower, so this one may be unstable to a distortion that this supercell can't hold."]}, "run_times": {"this_property": ["Our DFT code, r²SCAN single point (6 atoms, 72 k-points): 7 s on 4 vCPUs (AMD EPYC).", "Our DFT code, HSE06 single point with band energies (6 atoms, 72 k-points, bands at 1 k-point): 9 s on 16 vCPUs (AMD EPYC).", "Our DFT code, r²SCAN single point with band energies (6 atoms, 243 k-points, bands at 4 k-points): 8 s on 4 vCPUs (AMD EPYC).", "Our DFT code, r²SCAN DFPT Γ-point phonons, permittivity and Born charges with their ground state (6 atoms, 135 k-points, further k-points of its own for the field's response): 19 s on 16 vCPUs (AMD EPYC).", "pydefect, finite-size charge corrections, 105 runs: 1 to 4 s each on 4 vCPUs, summing to 4.5 min.", "Our DFT code, r²SCAN DFPT permittivity and Born charges with their ground state (6 atoms, 135 k-points, further k-points of its own for the field's response): 23 s on 4 vCPUs (AMD EPYC).", "Our DFT code, RPA@r²SCAN dielectric matrix at one q-point with its ground state (6 atoms, 9 k-points, 999 empty bands, 150 eV screening cutoff): 11 s on 16 vCPUs (Intel Xeon).", "Our DFT code, DD-RSH-CAM single point (6 atoms, 72 k-points): 28 s on 16 vCPUs (Intel Xeon).", "Our DFT code, DD-RSH-CAM's screened stand-in single point with band energies (6 atoms, 72 k-points, bands at 1 k-point): 43 s on 16 vCPUs (Intel Xeon).", "Its runs, timed or not, include those on the perfect crystal, and any on an element, but not those behind its hull of competing phases."]}}